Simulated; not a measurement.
{"formula": "Na2MgZr2Se6", "space_group": "C2/m", "property": "relaxed structure and formation energy", "method": {"name": "r²SCAN+rVV10", "program": "dft"}, "notes": ["A learned potential took the relaxation's first steps, and DFT finished it. No distortion of lower symmetry was looked for, except any that an order of spins or orbitals brings, so the crystal may be unstable against one.", "The hull is built from a list of measured and predicted phases of these elements, in the same method. Most of those were relaxed by a learned potential and then loosely by DFT, which in a few left the potential's cell as it was.", "In our tests the cohesive energies of 22 transition metals missed by 0.4 eV per atom on average, and a compound carries its elements' errors in proportion.", "A label such as Se1 counts that element's sites, in the structure's order.", "The formation energy is relative to bcc Na, hcp Mg, ω-Zr (lower in r²SCAN+rVV10 than its usual form) and trigonal Se.", "Our list of phases has no other structure of this formula, so none was compared.", "The gap in r²SCAN+rVV10 is typically 20 to 30% too narrow, by our tests."], "values": {"formation_energy_eV_per_atom": -1.535, "energy_above_hull_meV_per_atom": 3, "cohesive_energy_eV_per_atom": 4.47, "band_gap_eV": 1.29, "gap_is_direct": false, "least_direct_gap_eV": 1.75, "density_g_per_cm3": 4.48, "volume_Å3_per_atom": 24.47, "magnetic_order": "none", "dimensions_of_bonding": 3, "is_polar": false, "nearest_neighbours_Å": {"Zr–Se": 2.69, "Mg–Se": 2.74, "Na–Se": 2.94}, "neighbours": {"Na": "6 Se (2 at 2.94, 2 at 2.95 and 2 at 2.96 Å) [NaSe₆ octahedron, angles 81 to 99°]", "Mg": "6 Se at 2.74 Å [MgSe₆ octahedron]", "Zr": "6 Se (2 at 2.69 and 4 at 2.70 Å) [ZrSe₆ octahedron]", "Se1": "2 Zr at 2.70 Å, 1 Mg at 2.74 Å and 2 Na at 2.96 Å", "Se2": "2 Zr at 2.69 and 2.70 Å, 1 Mg at 2.74 Å and 2 Na at 2.94 and 2.95 Å"}, "shortest_distances_of_other_pairs_Å": {"Na–Na": 3.84, "Zr–Zr": 3.86, "Mg–Zr": 3.87}, "lowest_mixture_of_other_formulas": [{"formula": "Na2ZrSe3", "space_group": "C2/m", "share_of_atoms": 0.545, "formation_energy_eV_per_atom": -1.544, "structure_is_from": "the Materials Project"}, {"formula": "ZrSe2", "space_group": "P-3m1", "share_of_atoms": 0.273, "formation_energy_eV_per_atom": -1.57, "structure_is_from": "the Materials Project"}, {"formula": "MgSe", "space_group": "Fm-3m", "share_of_atoms": 0.182, "formation_energy_eV_per_atom": -1.473, "structure_is_from": "the Materials Project"}], "energy_above_that_mixture_meV_per_atom": 3}, "structure": {"cell": {"a": 6.685, "b": 11.645, "c": 7.262, "beta": 107.81}, "sites": [["Na", "4g", 0, 0.1649, 0], ["Mg", "2c", 0, 0, 0.5], ["Zr", "4h", 0, 0.3332, 0.5], ["Se", "4i", 0.2658, 0, 0.2785], ["Se", "8j", 0.2432, 0.1691, 0.722]], "relaxed_in": "r²SCAN+rVV10", "before_relaxation": {"source": "a calculated one from the Alexandria database", "space_group": "C2/m", "cell": {"a": 6.728, "b": 11.755, "c": 7.468, "beta": 107.54}, "sites": [["Na", "4g", 0, 0.1652, 0], ["Mg", "2c", 0, 0, 0.5], ["Zr", "4h", 0, 0.3332, 0.5], ["Se", "4i", 0.2657, 0, 0.2835], ["Se", "8j", 0.2421, 0.1698, 0.718]]}}, "notes_on_the_results": {"notes": ["Through its 6 Se, Na shares edges with 3 Na, 2 Mg and 4 Zr, and corners with 2 Mg and 4 Zr. Through its 6 Se, Mg shares edges with 4 Na and 6 Zr, and corners with 4 Na. Through its 6 Se, Zr shares edges with 4 Na, 3 Mg and 3 Zr, and corners with 4 Na.", "No moments survive from a start with parallel spins.", "The band gap is indirect, from Γ to the zone-boundary point k = (0, 1, 0). The least direct gap lies at the zone-boundary point k = (0, 1, 0). Here k is in the reciprocal axes of the conventional cell."], "on_the_method": {"known_error": "On compounds with a large volume per atom in our tests, it missed measured formation enthalpies by 0.06 eV per atom and volumes by 1.7% on average. Its competing phases and elements may have used any of our builds. Put on one zero, their energies agreed within 0.13 meV per atom in nine of ten, but about one magnetic run in fifty ended in another state."}}, "run_times": {"relaxation_and_ground_state": ["The learned potential PET-MAD, first guess at the structure, which DFT may not use (11 atoms): 11 s on 4 vCPUs (Intel Xeon).", "r²SCAN+rVV10 single point (11 atoms, 40 k-points, spin-polarised): 23 s on 4 vCPUs (Intel Xeon).", "r²SCAN+rVV10 single point (11 atoms, 180 k-points): 7 s on 16 vCPUs (AMD EPYC).", "r²SCAN+rVV10 relaxation (11 atoms, 40 k-points, 6 steps): 6 s on 16 vCPUs (AMD EPYC).", "r²SCAN+rVV10 single point with band energies (11 atoms, 36 k-points, bands at 64 k-points): 8 s on 16 vCPUs (AMD EPYC).", "r²SCAN+rVV10 single point with band energies (11 atoms, 36 k-points, bands at 10 k-points): 19 s on 4 vCPUs (Intel Xeon).", "Together these used 9.1 vCPU-minutes."]}}